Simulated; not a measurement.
{"formula": "Ba4Pt3O9", "space_group": "P1", "property": "relaxed structure and formation energy", "method": {"name": "r²SCAN", "program": "dft", "known_error": "On oxides and halides in our tests, it missed measured formation enthalpies by 0.07 eV per atom and volumes by 1% on average. Its competing phases and elements may have used any of our builds. Put on one zero, their energies agreed within 0.13 meV per atom in nine of ten, but about one magnetic run in fifty ended in another state."}, "notes": ["A learned potential took the relaxation's first steps, and DFT finished it. No distortion of lower symmetry was looked for, except any that an order of spins or orbitals brings, so the crystal may be unstable against one.", "The values with spin–orbit coupling rest on a further run, with no atom moved. All the others leave it out.", "The hull is built from a list of measured and predicted phases of these elements, in the same method. Most of those were relaxed by a learned potential and then loosely by DFT, which in a few left the potential's cell as it was.", "In our tests the cohesive energies of 22 transition metals missed by 0.4 eV per atom on average, and a compound carries its elements' errors in proportion.", "A label such as Ba1 counts that element's sites, in the structure's order.", "The formation energy is relative to bcc Ba, fcc Pt and O₂ molecules.", "Our list of phases has no other structure of this formula, so none was compared.", "The relaxed crystal is itself among the listed phases, one from the Materials Project.", "In our tests on compounds of Rh, Ir, Pd, Pt or Au with oxygen or a halogen, the gap in r²SCAN was typically 30 to 50% narrower than HSE06's, which may itself be too wide."], "structure": {"cell": {"a": 8.625, "b": 10.062, "c": 10.114, "alpha": 119.44, "beta": 90.03, "gamma": 90.05}, "sites": [["Ba", "1a", 0, 0, 0], ["Ba", "1a", 0.0003, 0.3587, 0.705], ["Ba", "1a", 0.006, 0.7058, 0.3456], ["Ba", "1a", 0.2496, 0.6862, 0.6761], ["Ba", "1a", 0.2521, 0.0129, 0.3415], ["Ba", "1a", 0.2564, 0.3415, 0.0135], ["Ba", "1a", 0.5007, 0.0079, 0.0282], ["Ba", "1a", 0.5036, 0.6773, 0.3383], ["Ba", "1a", 0.5048, 0.3824, 0.6806], ["Ba", "1a", 0.7521, 0.0374, 0.3664], ["Ba", "1a", 0.7526, 0.6886, 0.6647], ["Ba", "1a", 0.7549, 0.3225, 0.0172], ["Pt", "1a", 0.0909, 0.6788, 0.003], ["Pt", "1a", 0.172, 0.0162, 0.6704], ["Pt", "1a", 0.3327, 0.3379, 0.3362], ["Pt", "1a", 0.4133, 0.6797, 0.0039], ["Pt", "1a", 0.5103, 0.0922, 0.7504], ["Pt", "1a", 0.6562, 0.34, 0.3395], ["Pt", "1a", 0.7518, 0.6815, 0.084], ["Pt", "1a", 0.8486, 0.0175, 0.6725], ["Pt", "1a", 0.9945, 0.4174, 0.4133], ["O", "1a", 0.0092, 0.8675, 0.6677], ["O", "1a", 0.0095, 0.0331, 0.53], ["O", "1a", 0.0118, 0.1699, 0.8375], ["O", "1a", 0.1759, 0.4795, 0.326], ["O", "1a", 0.1798, 0.3459, 0.4903], ["O", "1a", 0.2197, 0.1638, 0.1708], ["O", "1a", 0.2509, 0.8271, 0.0068], ["O", "1a", 0.2527, 0.5301, 0.8586], ["O", "1a", 0.2538, 0.6741, 0.1567], ["O", "1a", 0.2846, 0.8511, 0.4972], ["O", "1a", 0.3269, 0.0077, 0.8136], ["O", "1a", 0.327, 0.1707, 0.6794], ["O", "1a", 0.4942, 0.1979, 0.3554], ["O", "1a", 0.4948, 0.5036, 0.4872], ["O", "1a", 0.4963, 0.3361, 0.188], ["O", "1a", 0.5272, 0.69, 0.8354], ["O", "1a", 0.5644, 0.828, 0.1615], ["O", "1a", 0.5699, 0.5312, 0.0076], ["O", "1a", 0.6947, 0.0091, 0.8182], ["O", "1a", 0.6963, 0.178, 0.6872], ["O", "1a", 0.7307, 0.8528, 0.4996], ["O", "1a", 0.774, 0.1623, 0.1764], ["O", "1a", 0.8071, 0.3567, 0.5009], ["O", "1a", 0.8112, 0.4866, 0.3331], ["O", "1a", 0.9348, 0.5326, 0.0115], ["O", "1a", 0.9387, 0.8311, 0.155], ["O", "1a", 0.9765, 0.6792, 0.831]], "relaxed_in": "r²SCAN", "before_relaxation": {"source": "a calculated one from the Materials Project", "space_group": "P1", "cell": {"a": 8.656, "b": 10.118, "c": 10.17, "alpha": 119.47, "beta": 90.03, "gamma": 90.04}, "sites": [["Ba", "1a", 0, 0, 0], ["Ba", "1a", 0.0001, 0.3587, 0.7063], ["Ba", "1a", 0.0054, 0.7063, 0.3467], ["Ba", "1a", 0.2494, 0.6866, 0.6769], ["Ba", "1a", 0.252, 0.0133, 0.3426], ["Ba", "1a", 0.2562, 0.3422, 0.0144], ["Ba", "1a", 0.5007, 0.0083, 0.0296], ["Ba", "1a", 0.5032, 0.6763, 0.3385], ["Ba", "1a", 0.5042, 0.3827, 0.6813], ["Ba", "1a", 0.7518, 0.0382, 0.3679], ["Ba", "1a", 0.7521, 0.6887, 0.6649], ["Ba", "1a", 0.7545, 0.3226, 0.018], ["Pt", "1a", 0.0903, 0.6793, 0.0043], ["Pt", "1a", 0.171, 0.0165, 0.6716], ["Pt", "1a", 0.3334, 0.3385, 0.3372], ["Pt", "1a", 0.4126, 0.6802, 0.0053], ["Pt", "1a", 0.5094, 0.092, 0.7508], ["Pt", "1a", 0.6567, 0.3405, 0.3405], ["Pt", "1a", 0.7511, 0.6819, 0.0846], ["Pt", "1a", 0.8478, 0.0178, 0.6737], ["Pt", "1a", 0.9951, 0.4173, 0.4139], ["O", "1a", 0.0083, 0.8682, 0.6693], ["O", "1a", 0.0086, 0.0333, 0.5315], ["O", "1a", 0.0109, 0.1702, 0.8384], ["O", "1a", 0.1763, 0.4796, 0.3272], ["O", "1a", 0.1805, 0.346, 0.4908], ["O", "1a", 0.2214, 0.1644, 0.1714], ["O", "1a", 0.2502, 0.8276, 0.0086], ["O", "1a", 0.2522, 0.5306, 0.8603], ["O", "1a", 0.2532, 0.6747, 0.1579], ["O", "1a", 0.283, 0.8509, 0.4987], ["O", "1a", 0.3261, 0.0082, 0.8144], ["O", "1a", 0.3261, 0.1704, 0.6802], ["O", "1a", 0.4947, 0.1987, 0.3564], ["O", "1a", 0.4954, 0.5039, 0.4883], ["O", "1a", 0.4968, 0.3372, 0.1896], ["O", "1a", 0.5258, 0.6904, 0.8368], ["O", "1a", 0.5637, 0.8281, 0.1624], ["O", "1a", 0.5692, 0.5318, 0.0086], ["O", "1a", 0.6938, 0.0094, 0.8188], ["O", "1a", 0.6955, 0.1779, 0.6882], ["O", "1a", 0.7305, 0.853, 0.5009], ["O", "1a", 0.7738, 0.1629, 0.1773], ["O", "1a", 0.8076, 0.3568, 0.5014], ["O", "1a", 0.8118, 0.4868, 0.3344], ["O", "1a", 0.9341, 0.5334, 0.0126], ["O", "1a", 0.9379, 0.8312, 0.1555], ["O", "1a", 0.9766, 0.6795, 0.8322]]}}, "values": {"formation_energy_eV_per_atom": -1.93, "energy_above_hull_meV_per_atom": 0, "cohesive_energy_eV_per_atom": 5.1, "band_gap_eV": 2.09, "gap_is_direct": false, "least_direct_gap_eV": 2.2, "density_g_per_cm3": 8.33, "volume_Å3_per_atom": 15.93, "magnetic_order": "none", "formation_energy_with_spin_orbit_eV_per_atom": -1.939, "band_gap_with_spin_orbit_eV": 2.01, "least_direct_gap_with_spin_orbit_eV": 2.08, "dimensions_of_bonding": 3, "is_polar": true, "nearest_neighbours_Å": {"Pt–O": 1.98, "Ba–O": 2.54}, "neighbours": {"Ba1 and Ba8": "8 O at 2.54 to 3.26 Å [1 more O at 3.41 to 3.42 Å]", "Ba2 and Ba9": "9 O at 2.62 to 3.33 Å and 2 Pt at 3.24 to 3.32 Å", "Ba3 and Ba7": "9 O at 2.63 to 3.01 Å", "Ba4": "10 O at 2.79 to 3.17 Å", "Ba5": "10 O at 2.75 to 3.29 Å", "Ba6": "10 O at 2.74 to 3.38 Å and 3 Pt (1 at 3.35, 1 at 3.41 and 1 at 3.48 Å)", "Ba10 and Ba12": "8 O at 2.64 to 2.96 Å", "Ba11": "8 O at 2.59 to 2.99 Å", "Pt1, Pt2, Pt3, Pt4, Pt6 and Pt8": "6 O at 1.98 to 2.14 Å [PtO₆ octahedron, angles 78 to 101°]", "Pt5, Pt7 and Pt9": "4 O at 2.04 to 2.08 Å [PtO₄ square, angles 78 to 102°]", "O1, O2, O3, O7, O8, O9, O13, O14, O15, O20 and O23": "2 Pt at 2.02 to 2.14 Å (81 to 95° apart) and 4 Ba at 2.64 to 3.14 Å", "O4 and O11": "2 Pt at 2.00 to 2.04 Å (97° apart) and 3 Ba at 2.63 to 3.17 Å", "O5 and O12": "2 Pt at 2.01 to 2.06 Å (96° apart) and 4 Ba (1 at 2.62 and 3 at 2.99 to 3.33 Å)", "O6, O10, O16, O21, O22 and O27": "1 Pt at 1.98 to 2.01 Å and 4 Ba at 2.54 to 3.01 Å", "O17, O19, O25 and O26": "2 Pt at 2.02 to 2.08 Å (95 to 96° apart) and 4 Ba (3 at 2.64 to 3.01 and 1 at 3.24 to 3.38 Å)", "O18 and O24": "2 Pt at 2.01 to 2.05 Å (96° apart) and 4 Ba at 2.68 to 3.33 Å"}, "shortest_distances_of_other_pairs_Å": {"Pt–Pt": 2.78, "Ba–Ba": 3.76}, "lowest_mixture_of_other_formulas": [{"formula": "Ba5Pt2O9", "space_group": "P321", "share_of_atoms": 0.5, "formation_energy_eV_per_atom": -2.183, "structure_is_from": "the Materials Project"}, {"formula": "BaPtO3", "space_group": "P6_3cm", "share_of_atoms": 0.469, "formation_energy_eV_per_atom": -1.738, "structure_is_by_analogy": true}, {"formula": "Pt", "share_of_atoms": 0.031}], "energy_above_that_mixture_meV_per_atom": -24}, "notes_on_the_results": {"notes": ["Through its 8 to 10 O, each Ba shares faces with 4 to 6 Ba and 2 to 4 Pt, edges with 2 to 4 Ba and 0 to 2 Pt, and corners with 4 to 6 Ba and 3 to 6 Pt. Through its 4 to 6 O, each Pt shares faces with 0 to 6 Ba and 0 to 1 Pt, edges with 0 to 4 Ba and 1 to 2 Pt, and corners with 6 to 8 Ba.", "No moments survive from a start with parallel spins.", "The band gap is indirect, from the zone-boundary point k = (0.5, 0, −0.5) to Γ. The least direct gap lies at a point near k = (−0.36, 0.07, 0.37). Here k is in the reciprocal axes of the conventional cell."]}, "run_times": {"relaxation_and_ground_state": ["The learned potential PET-MAD, first guess at the structure, which DFT may not use (48 atoms): 19 s on 4 vCPUs (AMD EPYC).", "r²SCAN single point (48 atoms, 18 k-points, spin-polarised): 51 s on 16 vCPUs (AMD EPYC).", "r²SCAN single point, 2 runs (48 atoms): 27 s (8 k-points) and 3.6 min (64 k-points) on 4 vCPUs (Intel Xeon 6975P-C).", "r²SCAN relaxation (48 atoms, 18 k-points, 5 steps): 5 s on one H100 GPU.", "r²SCAN single point with band energies (48 atoms, 18 k-points, bands at 36 k-points): 4 s on one H100 GPU.", "r²SCAN single point with band energies, 2 runs (48 atoms, 18 k-points): 38 s (bands at 17 k-points) and 39 s (bands at 16 k-points) on 16 vCPUs (AMD EPYC).", "r²SCAN+SOC single point with band energies (48 atoms, 8 k-points, bands at 13 k-points): 1.8 min on 16 vCPUs (AMD EPYC).", "Together these used 79 vCPU-minutes and 9 s of an H100."]}}